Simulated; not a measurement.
{"material": "amorphous Hf₃₆Ta₃₃Si₃₁ oxide", "family": "amorphous high-κ oxides", "design": {"base": "Ta", "second": "Si", "second_percent": 31, "third": "Hf", "third_percent": 36, "fourth": null, "fourth_percent": 0, "nitrogen": 0}, "nominal_atomic_percent": {"Hf": 11.37, "O": 68.4, "Si": 9.79, "Ta": 10.43}, "method": "One cell of this glass, which learned potentials quenched from the melt and DFT then relaxed. One cell's values scatter about the glass's. Springs kept the hot anions from pairing. So fast a quench leaves more disorder than a real glass has, and the composition may really crystallise or unmix. VASP then calculated the cells in r²SCAN+rVV10 at one k-point, without spin. A cell counts as relaxed if no force is over 0.15 eV/Å. A learned potential proposes how the ions follow a strain or a field, and directions in which it slides are pinned. That can leave one cell's modulus a fifth too high. The moduli are Voigt's averages, an upper bound. Neighbours are counted within 1.32 times the cation's usual distance to its three nearest anions, and their means are over the cations. The mean bond length averages each kind of bond's median. The formation energy is from the elements' crystals and molecules, whose runs had their own cutoff and k-meshes, with no correction. The electrons' responses are plain r²SCAN's. The spectrum is of independent electrons on a finer mesh, with the empty bands raised by HSE06's shift. Tauc's line is fitted where α is 30,000 to 200,000 per cm, and no gap is given where it ends well below the cells' lowest transitions. The index is at 633 nm, from ε∞ in a finite field, with that spectrum's dispersion.", "check_against_measurements": {"summary": "Against measurements on dense films and bulk glasses of oxides and oxynitrides, this method's mean error, and its root-mean-square error in a change, were: density 1% low and 5% (45 cases); Young's modulus 18% low and 21% (29 cases); index 1% high and 3% (34 cases); dielectric constant κ 3% low and 37% (76 cases); Tauc gap 13% low and 23% (31 cases, and 1 with no value). Over amorphous materials of all sorts, they were 1% high and 2% for 50 bond lengths, and 1% high and 13% for 53 coordination numbers. No formation energy or thermal conductivity was compared.", "properties": {"density": {"bar": "met", "least_change_taken_as_resolved": "12%"}, "Young's modulus": {"bar": "missed, with an error in a change of 21% (23% among films), against a bar of 11% and 64% for predicting no change", "least_change_taken_as_resolved": "26%"}, "refractive index": {"bar": "missed, with an error in a change of 4.1% among films, against a bar of 3.5% and 19% for predicting no change", "least_change_taken_as_resolved": "7%"}, "dielectric constant κ": {"bar": "missed, with an error in a change of 37% (45% among films), against a bar of 15% and 90% for predicting no change", "least_change_taken_as_resolved": "57%"}, "Tauc gap": {"bar": "missed, with an error in a change of 23%, against a bar of 9% and 39% for predicting no change", "least_change_taken_as_resolved": "26%"}, "mean bond length": {"bar": "missed, with an error in a change of 2.7% among films, against a bar of 2% and 22% for predicting no change", "least_change_taken_as_resolved": "4%"}, "mean coordination number": {"bar": "missed, with an error in a change of 13% (15% among films), against a bar of 10% and 69% for predicting no change", "least_change_taken_as_resolved": "17%"}}}, "atoms_in_the_cell": {"Hf": 11, "O": 70, "Si": 9, "Ta": 12}, "density_g_per_cm3": 6.906, "youngs_modulus_gpa": 108.603, "mean_coordination": 5.594, "mean_bond_length_angstrom": 1.962, "formation_energy_ev_per_atom": -3.234, "bulk_modulus_gpa": 80.573, "shear_modulus_gpa": 42.578, "failures": [], "structure_from_the_learned_potential": {"cubic_cell_side_angstrom": 11.039, "positions_angstrom": {"Hf": [[2.97, 9.357, 2.274], [10.854, 2.159, 4.29], [7.927, 4.129, 9.757], [10.364, 10.454, 1.566], [2.204, 1.194, 7.031], [10.947, 6.446, 8.88], [1.423, 9.396, 9.645], [6.116, 9.471, 3.712], [0.503, 9.923, 4.512], [6.104, 1.602, 4.175], [9.151, 8.675, 7.615]], "O": [[1.015, 10.045, 2.586], [10.355, 6.543, 2.311], [7.907, 5.492, 3.29], [3.367, 10.714, 6.68], [3.399, 4.863, 3.282], [1.32, 0.175, 8.55], [1.016, 0.797, 5.387], [1.158, 7.383, 10.36], [5.866, 5.7, 5.661], [10.258, 3.59, 2.682], [4.912, 4.734, 1.086], [8.756, 0.539, 1.36], [8.075, 9.943, 8.59], [3.072, 2.831, 1.549], [0.002, 8.568, 8.433], [9.643, 4.576, 8.565], [9.107, 1.684, 5.846], [10.661, 2.853, 10.983], [5.02, 8.861, 5.329], [1.31, 4.841, 1.155], [8.441, 4.608, 5.967], [6.929, 10.514, 10.901], [3.285, 4.153, 9.968], [9.666, 10.016, 6.085], [0.763, 5.666, 4.777], [10.959, 10.878, 10.64], [10.356, 6.633, 6.941], [1.474, 3.157, 3.614], [7.606, 3.053, 7.998], [8.022, 7.002, 0.995], [0.655, 8.193, 5.375], [9.984, 8.571, 0.605], [4.554, 4.762, 7.815], [0.316, 1.364, 2.197], [6.792, 5.676, 9.849], [2.565, 3.288, 6.191], [7.846, 2.566, 3.541], [5.911, 3.358, 9.673], [3.033, 8.781, 8.776], [9.931, 9.052, 3.23], [1.532, 5.461, 8.213], [5.881, 2.264, 6.109], [1.319, 2.67, 8.435], [2.037, 7.559, 1.935], [3.27, 5.815, 5.824], [7.396, 10.938, 4.863], [9.934, 0.328, 3.968], [4.805, 0.125, 4.544], [5.624, 9.064, 9.217], [6.323, 0.306, 2.462], [9.868, 1.867, 8.434], [1.76, 1.833, 10.917], [3.823, 2.154, 8.042], [4.804, 1.099, 10.711], [9.474, 6.908, 4.622], [10.911, 3.399, 5.931], [6.18, 0.526, 8.467], [4.791, 7.31, 7.489], [10.144, 6.017, 10.806], [7.255, 7.756, 4.03], [2.643, 9.634, 4.39], [7.974, 3.707, 0.668], [4.801, 8.749, 2.489], [7.648, 9.305, 2.133], [8.916, 7.466, 9.328], [4.352, 6.82, 10.001], [7.809, 7.461, 6.711], [2.597, 10.09, 0.228], [3.61, 0.252, 2.281], [5.183, 2.991, 3.123]], "Si": [[7.374, 10.758, 1.385], [9.123, 7.347, 10.925], [4.441, 8.029, 8.886], [4.633, 5.961, 6.663], [6.682, 10.263, 9.335], [8.908, 0.17, 5.271], [4.158, 3.85, 2.257], [10.881, 6.83, 5.426], [3.925, 10.03, 5.338]], "Ta": [[3.344, 0.884, 0.589], [0.982, 2.924, 1.393], [2.673, 4.011, 8.214], [5.742, 2.235, 7.972], [4.998, 5.052, 10.275], [9.396, 3.328, 7.059], [8.764, 7.646, 2.737], [7.649, 6.234, 5.347], [0.152, 1.52, 9.681], [2.247, 4.551, 4.757], [8.438, 3.904, 2.458], [0.727, 6.592, 1.09]]}}, "structure_relaxed_by_dft": {"cubic_cell_side_angstrom": 10.982, "positions_angstrom": {"Hf": [[2.944, 9.328, 2.201], [10.681, 2.117, 4.192], [7.988, 4.063, 9.756], [10.165, 10.418, 1.672], [2.168, 1.141, 6.983], [10.859, 6.395, 8.861], [1.372, 9.344, 9.622], [6.118, 9.466, 3.631], [0.556, 9.854, 4.468], [6.105, 1.629, 4.169], [9.074, 8.615, 7.564]], "O": [[1.002, 10.066, 2.504], [10.207, 6.343, 2.334], [7.799, 5.476, 3.306], [3.337, 10.605, 6.63], [3.405, 4.782, 3.43], [1.289, 0.149, 8.529], [0.953, 0.784, 5.325], [1.096, 7.338, 10.337], [5.735, 5.666, 5.494], [10.198, 3.627, 2.647], [4.832, 4.807, 1.113], [8.692, 0.73, 1.159], [7.997, 9.964, 8.428], [3.065, 2.863, 1.572], [10.949, 8.532, 8.404], [9.655, 4.546, 8.499], [9.143, 1.632, 5.817], [10.578, 2.871, 10.897], [5.044, 8.832, 5.238], [1.281, 4.841, 1.132], [8.362, 4.591, 5.941], [6.884, 10.366, 10.801], [3.345, 4.161, 9.803], [9.623, 9.915, 6.021], [0.821, 5.712, 4.747], [10.896, 10.799, 10.655], [10.282, 6.6, 6.931], [1.42, 3.098, 3.539], [7.606, 3.074, 7.94], [7.864, 7.05, 1.038], [0.7, 8.173, 5.431], [9.975, 8.383, 0.718], [4.827, 4.585, 7.818], [0.216, 1.383, 2.179], [6.868, 5.617, 9.819], [2.515, 3.037, 6.079], [7.95, 2.481, 3.619], [5.975, 3.304, 9.73], [2.956, 8.673, 8.722], [10.033, 8.906, 3.275], [1.461, 5.365, 8.292], [5.862, 2.333, 6.053], [1.319, 2.67, 8.346], [1.928, 7.536, 2.01], [3.137, 5.395, 6.234], [7.328, 10.893, 4.868], [9.807, 0.253, 3.866], [4.78, 0.17, 4.5], [5.546, 9.075, 9.021], [6.308, 0.347, 2.418], [9.813, 1.856, 8.387], [1.756, 1.855, 10.852], [3.789, 2.129, 8.002], [4.903, 1.143, 10.82], [9.421, 6.866, 4.63], [10.861, 3.463, 5.784], [6.114, 0.633, 8.455], [4.707, 7.202, 7.397], [9.956, 5.932, 10.747], [7.246, 7.785, 3.973], [2.658, 9.564, 4.312], [7.896, 3.679, 0.733], [4.822, 8.781, 2.365], [7.903, 9.476, 2.124], [8.804, 7.518, 9.312], [4.42, 6.793, 9.916], [7.712, 7.392, 6.681], [2.653, 10.06, 0.197], [3.527, 0.299, 2.318], [5.303, 3.046, 3.04]], "Si": [[7.352, 10.83, 1.287], [8.975, 7.289, 10.889], [4.397, 7.982, 8.78], [4.659, 5.789, 6.675], [6.618, 10.253, 9.214], [8.858, 0.128, 5.241], [4.163, 3.873, 2.283], [10.838, 6.825, 5.43], [3.927, 9.983, 5.277]], "Ta": [[3.356, 0.931, 0.616], [0.95, 2.938, 1.368], [2.702, 4.007, 8.031], [5.705, 2.355, 7.935], [5.036, 5.018, 10.229], [9.383, 3.317, 7.006], [8.773, 7.604, 2.733], [7.563, 6.195, 5.288], [0.156, 1.488, 9.638], [2.119, 4.383, 4.755], [8.366, 3.884, 2.498], [0.639, 6.589, 1.114]]}}, "run_times": ["melt and quench on the learned potential PET-MAD-S 1.6 (with VASP's single points, to correct its pressure), 6 runs (98 to 102 atoms): 6,591 to 7,870 s each on 4 vCPUs (AMD EPYC).", "r²SCAN+rVV10 relaxation in VASP, 6 runs (98 to 102 atoms): 286 to 1,588 s each on 16 vCPUs (AMD EPYC, Intel Xeon).", "r²SCAN response to a field in VASP, 4 runs (98 atoms): 1,464 to 3,161 s each on 16 vCPUs (AMD EPYC, Intel Xeon).", "r²SCAN+rVV10 force constants in VASP, 4 runs (98 atoms): 541 to 986 s each on 16 vCPUs (AMD EPYC).", "r²SCAN+rVV10 elastic constants in VASP, 6 runs (98 to 102 atoms): 889 to 1,828 s each on 16 vCPUs (AMD EPYC).", "HSE06 levels in VASP, 4 runs (98 atoms): 165 to 360 s each on 16 vCPUs (AMD EPYC).", "r²SCAN optical spectrum in VASP, 4 runs (98 atoms): 536 to 807 s each on 16 vCPUs (AMD EPYC, Intel Xeon)."]}